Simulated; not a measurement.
{"formula": "Cu2HgSnSe2S2", "space_group": "C2", "property": "surface energy and work function", "of": {"face": "(1 0 0)", "termination": "half a plane of Cu, with SeS at 1.22 Å beneath it as cut"}, "method": {"name": "r²SCAN on a slab", "program": "dft", "known_error": "In our r²SCAN tests, work functions were 0.2 eV too low on average and up to 0.7 (37 faces of 16 crystals), and five elements' mean surface energies within 21% of measurement; compounds' are untested."}, "notes": ["The surface stress is rough: in our test on one face of a metal, it went from 0.8 to 1.9 N/m with the mesh and the thickness.", "The cut leaves half of one plane on each side, and a face that ends in a whole plane can have very different values.", "The cut breaks 6.1 Cu–S (2.28 Å) and 6.1 Cu–Se (2.45 Å) bonds per nm², for the two new faces together.", "The slab is bare and stoichiometric. A learned potential (PET-OMat) chose its cut and starting positions, from which r²SCAN relaxed it. A reconstruction may have been missed, and no other thickness was tried.", "The values leave out spin–orbit coupling.", "The remaining notes are on the crystal's structure and ground state.", "r²SCAN puts Cu's and Ag's filled d levels too high, so such a compound's gap is typically 0.6 to 1.1 eV too narrow, and can close."], "caution": "Some of these results are doubtful; see the notes after them.", "structure": {"cell": {"a": 12.547, "b": 5.716, "c": 5.73, "beta": 116.69}, "sites": [["Cu", "4c", 0.2502, 0, 0.2793], ["Hg", "2a", 0, 0.4961, 0], ["Sn", "2b", 0, 0.0124, 0.5], ["Se", "4c", 0.1445, 0.7621, 0.8853], ["S", "4c", 0.1389, 0.2444, 0.3974]], "relaxed_in": "r²SCAN", "starting_structure": "a calculated one from the Open Quantum Materials Database", "slab": {"atoms": 24, "thickness_A": 16.8, "surface_cell": {"a": 5.72, "b": 5.73, "gamma": 90.0}}}, "values": {"surface_energy_J_per_m2": 0.3, "work_function_eV": null, "tensile_surface_stress_averaged_over_directions_N_per_m": 0.0, "outer_atoms_move_out_from_slab_middle_A": {"Cu": -1.14}}, "ground_state": {"method": "r²SCAN", "program": "dft", "energy_above_hull_meV_per_atom": 20, "magnetic_order": "none"}, "notes_on_the_results": {"notes": ["The crystal has next to no gap, but the slab has one of 0.37 eV, and its Fermi level is taken at the middle of that. So its levels are unreliable, and aren't given as values.", "Relaxing moves Cu atoms by up to 1.2 Å, so the values are of a face that has rearranged, and may no longer end as it was cut.", "The atoms of so soft a crystal can stay where the learned potential left them, with forces under the limit, so the outer atoms' moves are unsure."]}, "run_times": {"this_property": ["The learned potential PET-OMat, first guess at the structure, which DFT may not use (8 atoms): 11 s on 4 vCPUs (AMD EPYC).", "The learned potential PET-OMat, screening and relaxations of candidate slabs, 3 runs (at most 112 atoms): from 48 s (1 face) to 5.0 min (15 faces) on 16 vCPUs (AMD EPYC), summing to 6.8 min.", "r²SCAN relaxation in a fixed cell, 5 runs (cell with vacuum): from 55 s (24 atoms, 49 k-points, 5 steps) to 3.5 min (48 atoms, 24 k-points, 7 steps) on 16 vCPUs (AMD EPYC), summing to 11 min.", "r²SCAN single point, 10 runs: from 50 s (8 atoms, 1,040 k-points) to 2.9 min (48 atoms, 48 k-points, cell with vacuum) on 16 vCPUs, summing to 16 min.", "r²SCAN single point with band energies, 4 runs (cell with vacuum): from 76 s (24 atoms, 100 k-points, bands at 28 k-points) to 4.0 min (48 atoms, 48 k-points, bands at 17 k-points) on 16 vCPUs (AMD EPYC), summing to 12 min.", "Together these used 12 vCPU-hours.", "These runs were for 5 cuts of its faces together."]}}